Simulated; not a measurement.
{"material": "amorphous Zn₄₁In₂₈Sn₂₄W₇ oxide", "family": "amorphous oxide semiconductors", "design": {"base": "Zn", "second": "In", "second_percent": 28, "third": "Sn", "third_percent": 24, "fourth": "W", "fourth_percent": 7}, "nominal_atomic_percent": {"In": 11.11, "O": 60.32, "Sn": 9.52, "W": 2.78, "Zn": 16.27}, "method": "One cell of this glass, which learned potentials quenched from the melt and DFT then relaxed. One cell's values scatter about the glass's. Springs kept the hot anions from pairing. So fast a quench leaves more disorder than a real glass has, and the composition may really crystallise or unmix. VASP then calculated the cells in r²SCAN+rVV10 at one k-point, without spin. A cell counts as relaxed if no force is over 0.15 eV/Å. A learned potential proposes how the ions follow a strain or a field, and directions in which it slides are pinned. That can leave one cell's modulus a fifth too high. The moduli are Voigt's averages, an upper bound. Neighbours are counted within 1.32 times the cation's usual distance to its three nearest anions, and their means are over the cations. The mean bond length averages each kind of bond's median. The formation energy is from the elements' crystals and molecules, whose runs had their own cutoff and k-meshes, with no correction. The electrons' responses are plain r²SCAN's. ε∞ is from our DFT code, by perturbation theory on a 3×3×3 mesh, with the cells as VASP had relaxed them. The ions' part of κ is VASP's, with Born charges from a finite field at one k-point. The spectrum is VASP's, of independent electrons on a 3×3×3 mesh, with the empty bands raised by HSE06's shift. Tauc's line is fitted where α is 30,000 to 200,000 per cm, and no gap is given where it ends well below the cells' lowest transitions. The index is at 633 nm, from our DFT code's ε∞, with that spectrum's dispersion.", "check_against_measurements": {"summary": "Against measurements on dense films and bulk glasses of oxides and oxynitrides, this method's mean error, and its root-mean-square error in a change, were: density 1% low and 5% (45 cases); Young's modulus 18% low and 21% (29 cases); index 1% high and 3% (34 cases); dielectric constant κ 3% low and 37% (76 cases); Tauc gap 13% low and 23% (31 cases, and 1 with no value). Over amorphous materials of all sorts, they were 1% high and 2% for 50 bond lengths, and 1% high and 13% for 53 coordination numbers. No formation energy or thermal conductivity was compared. Those cases had ε∞ from VASP's finite field at one k-point, so the index and κ with our DFT code's ε∞ haven't been compared with measurements.", "properties": {"density": {"bar": "met", "least_change_taken_as_resolved": "12%"}, "Young's modulus": {"bar": "missed, with an error in a change of 21% (23% among films), against a bar of 11% and 64% for predicting no change", "least_change_taken_as_resolved": "26%"}, "refractive index": {"bar": "missed, with an error in a change of 4.1% among films, against a bar of 3.5% and 19% for predicting no change", "least_change_taken_as_resolved": "7%"}, "dielectric constant κ": {"bar": "missed, with an error in a change of 37% (45% among films), against a bar of 15% and 90% for predicting no change", "least_change_taken_as_resolved": "57%"}, "mean bond length": {"bar": "missed, with an error in a change of 2.7% among films, against a bar of 2% and 22% for predicting no change", "least_change_taken_as_resolved": "4%"}, "mean coordination number": {"bar": "missed, with an error in a change of 13% (15% among films), against a bar of 10% and 69% for predicting no change", "least_change_taken_as_resolved": "17%"}}}, "atoms_in_the_cell": {"In": 12, "O": 61, "Sn": 9, "W": 3, "Zn": 16}, "density_g_per_cm3": 6.62, "youngs_modulus_gpa": 109.139, "mean_coordination": 5.4, "mean_bond_length_angstrom": 2.072, "formation_energy_ev_per_atom": -1.753, "static_dielectric_constant": 16.514, "refractive_index": 2.149, "tauc_gap_ev": 2.796, "bulk_modulus_gpa": 101.651, "shear_modulus_gpa": 41.307, "electronic_dielectric_constant": 4.39, "hse06_gap_between_levels_at_gamma_ev": 2.518, "failures": [], "structure_from_the_learned_potential": {"cubic_cell_side_angstrom": 10.81, "positions_angstrom": {"In": [[7.769, 6.307, 10.63], [2.974, 8.852, 5.511], [9.749, 1.013, 9.762], [5.876, 5.022, 2.208], [8.434, 3.033, 1.735], [0.816, 6.306, 9.229], [1.058, 9.407, 10.614], [6.805, 4.301, 7.228], [8.387, 7.028, 7.585], [6.254, 1.295, 7.597], [6.017, 8.138, 2.8], [1.527, 0.772, 7.936]], "O": [[4.925, 6.372, 3.621], [8.41, 5.361, 6.213], [6.607, 10.114, 2.264], [0.487, 7.965, 1.443], [5.781, 3.02, 8.571], [2.538, 10.518, 9.479], [4.136, 5.609, 9.631], [5.279, 1.984, 5.623], [7.311, 4.399, 0.66], [1.65, 5.225, 7.622], [9.922, 10.362, 0.537], [5.149, 8.272, 9.561], [4.832, 4.85, 6.626], [2.907, 3.2, 9.459], [6.196, 3.072, 3.097], [4.325, 8.921, 1.341], [10.046, 2.203, 0.642], [6.843, 1.725, 0.578], [3.488, 5.806, 1.371], [3.257, 3.931, 3.714], [2.482, 8.264, 3.342], [6.358, 7.304, 6.597], [10.773, 2.255, 8.236], [3.136, 10.566, 6.916], [9.632, 4.648, 2.52], [2.216, 7.743, 9.992], [3.734, 7.959, 7.301], [4.947, 9.011, 4.659], [4.702, 3.676, 0.899], [7.026, 5.748, 8.7], [4.438, 0.753, 1.945], [8.412, 8.005, 9.489], [9.896, 5.797, 10.327], [8.524, 1.306, 2.9], [2.259, 2.915, 1.36], [0.007, 10.143, 8.839], [0.218, 4.504, 5.373], [0.562, 1.951, 3.451], [1.418, 5.12, 0.067], [1.57, 10.692, 1.447], [8.717, 3.387, 4.446], [10.526, 7.084, 7.563], [8.444, 9.028, 6.907], [7.694, 2.512, 6.52], [5.885, 10.075, 7.515], [5.959, 6.829, 1.034], [2.472, 2.481, 6.514], [0.896, 8.442, 5.632], [10.788, 0.347, 6.363], [5.046, 0.224, 9.942], [10.326, 10.12, 3.463], [10.107, 6.693, 4.404], [7.466, 0.189, 5.186], [2.618, 10.796, 4.285], [7.615, 8.444, 4.118], [2.735, 6.361, 5.257], [7.452, 5.683, 3.652], [1.126, 5.536, 2.818], [8.685, 7.199, 1.533], [7.234, 9.925, 10.702], [8.164, 0.74, 8.479]], "Sn": [[3.135, 10.072, 2.476], [0.817, 6.383, 5.972], [6.698, 9.153, 5.764], [10.588, 0.79, 2.04], [10.513, 6.128, 1.411], [4.062, 7.254, 0.083], [2.926, 6.183, 3.257], [4.048, 9.608, 8.527], [7.146, 2.028, 4.516]], "W": [[5.979, 0.17, 0.695], [2.896, 4.062, 0.212], [8.956, 5.191, 4.397]], "Zn": [[3.597, 1.059, 5.565], [0.368, 8.37, 3.425], [4.16, 2.569, 2.554], [5.247, 6.809, 8.248], [0.712, 0.479, 4.67], [8.327, 10.153, 3.494], [3.48, 4.524, 8.082], [1.099, 3.738, 3.573], [0.825, 3.495, 6.962], [7.619, 9.634, 8.753], [4.831, 6.578, 5.606], [10.425, 9.279, 7.012], [8.791, 8.825, 0.567], [6.067, 3.336, 10.371], [3.86, 3.588, 5.496], [9.317, 1.454, 6.934]]}}, "structure_relaxed_by_dft": {"cubic_cell_side_angstrom": 10.798, "positions_angstrom": {"In": [[7.752, 6.302, 10.621], [2.977, 8.845, 5.509], [9.743, 1.037, 9.759], [5.854, 5.0, 2.212], [8.438, 3.034, 1.732], [0.816, 6.293, 9.213], [1.058, 9.399, 10.599], [6.803, 4.295, 7.215], [8.376, 7.016, 7.584], [6.239, 1.29, 7.624], [6.029, 8.13, 2.781], [1.539, 0.8, 7.943]], "O": [[4.918, 6.377, 3.605], [8.412, 5.352, 6.211], [6.581, 10.125, 2.274], [0.484, 7.96, 1.409], [5.745, 3.029, 8.555], [2.545, 10.513, 9.486], [4.093, 5.565, 9.635], [5.272, 1.988, 5.628], [7.303, 4.392, 0.67], [1.652, 5.22, 7.599], [9.906, 10.373, 0.541], [5.151, 8.243, 9.544], [4.832, 4.855, 6.616], [2.865, 3.159, 9.444], [6.151, 3.056, 3.117], [4.318, 8.906, 1.328], [10.058, 2.227, 0.649], [6.845, 1.724, 0.574], [3.478, 5.791, 1.367], [3.251, 3.943, 3.701], [2.466, 8.258, 3.331], [6.359, 7.294, 6.585], [10.757, 2.277, 8.239], [3.134, 10.56, 6.919], [9.619, 4.652, 2.522], [2.221, 7.734, 9.976], [3.724, 7.949, 7.299], [4.946, 8.999, 4.652], [4.691, 3.666, 0.888], [7.006, 5.728, 8.698], [4.418, 0.749, 1.91], [8.417, 7.991, 9.483], [9.867, 5.766, 10.303], [8.525, 1.316, 2.901], [2.252, 2.916, 1.369], [0.015, 10.147, 8.837], [0.207, 4.506, 5.349], [0.582, 1.947, 3.456], [1.399, 5.112, 0.069], [1.57, 10.685, 1.446], [8.696, 3.381, 4.45], [10.509, 7.061, 7.557], [8.446, 9.017, 6.899], [7.68, 2.498, 6.527], [5.885, 10.057, 7.503], [5.954, 6.81, 1.028], [2.486, 2.497, 6.527], [0.907, 8.444, 5.649], [10.794, 0.371, 6.373], [5.057, 0.235, 9.894], [10.324, 10.113, 3.461], [10.094, 6.708, 4.403], [7.466, 0.184, 5.176], [2.636, 10.786, 4.282], [7.612, 8.429, 4.107], [2.734, 6.361, 5.247], [7.424, 5.662, 3.656], [1.118, 5.547, 2.817], [8.684, 7.189, 1.538], [7.215, 9.887, 10.711], [8.15, 0.743, 8.492]], "Sn": [[3.132, 10.055, 2.471], [0.816, 6.381, 5.962], [6.701, 9.143, 5.757], [10.585, 0.799, 2.042], [10.508, 6.116, 1.394], [4.057, 7.232, 0.077], [2.918, 6.188, 3.247], [4.05, 9.595, 8.524], [7.137, 2.023, 4.517]], "W": [[5.964, 0.172, 0.688], [2.888, 4.056, 0.198], [8.952, 5.185, 4.385]], "Zn": [[3.599, 1.062, 5.567], [0.341, 8.346, 3.421], [4.137, 2.557, 2.545], [5.229, 6.783, 8.22], [0.723, 0.472, 4.679], [8.328, 10.143, 3.485], [3.472, 4.464, 8.057], [1.117, 3.733, 3.567], [0.806, 3.497, 6.941], [7.627, 9.62, 8.754], [4.838, 6.574, 5.582], [10.422, 9.276, 7.012], [8.793, 8.824, 0.577], [6.068, 3.336, 10.35], [3.875, 3.594, 5.469], [9.302, 1.452, 6.929]]}}, "run_times": ["r²SCAN response to a field in our DFT code, 4 runs (96 to 101 atoms): 27 to 32 s each on one H100."]}